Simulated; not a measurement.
{"subject": "A step of wet etching: the Si–O bond of SiF₃–OSiH₃, attacked in water by OH⁻, with 2 further water molecules", "context": "The cluster is a free molecule that stands for one site of SiO₂, with no lattice to hold it. The etchant is met in TMAH, KOH and ammonia baths. Clusters and etchants are crossed systematically, so this needn't be a workable etch, and one step's rate isn't a film's etch rate.", "cluster_smiles": "F[Si:1](F)(F)[O:2][SiH3]", "etchant_smiles": "[OH-:3]", "numbered_atoms": "1 is the centre, 2 leaves it, and 3 or an atom like it attacks. Protons on N, O, S and halogens are free to move, so the names are of the starting forms.", "total_charge": -1, "method": {"search": "A learned potential (OrbMol-v2), with a correction for the solvent that we fitted to DFT, searched at random for the complexes, intermediates and saddles, with protons passing directly or by way of the other molecules. It kept only paths on which the named etchant breaks the named bond, though a water may bind the centre too, and which leave the cluster's other bonds whole. So an attack by another of the molecules, on another bond or on a capping group may be faster. Most of that search ran on a quicker network that we taught to copy the potential, which then refined the lowest. All structures are closed shells, so no path by way of radicals, or of the solid's own electrons and holes, was searched.", "structures_and_vibrations": "B3LYP-D4 in PySCF, in a C-PCM continuum of water with SMD's radii (but at least 2 Å for metals), then converged the lowest candidates, followed each saddle downhill to both its ends by relaxations in short steps, and gave the vibrations, by differences of its forces. Its basis is def2-SVP on H to F, and def2-TZVP on heavier atoms without the main groups' f functions, with diffuse functions on N, chalcogens and halogens. Every structure, vibration and energy here is from DFT or beyond. ", "energies": "Final energies are single points by PySCF, in the def2-TZVPD basis with density fitting, in SMD's continuum of water at 25 °C, with SMD18's radii for Br and I and at least 2 Å for each metal. Elements past Kr have def2's scalar-relativistic core potentials, and there is no other relativity, no spin–orbit coupling and no counterpoise correction. The second continuum is C-PCM, with 1.2 times the van der Waals radii (1.32 Å for H, and at least 2.4 Å for metals) and no surface tensions. The values in a vacuum are on the same structures. There most ions with two or more negative charges don't bind their last electrons, which only the basis holds in. CCSD(T) is a composite estimate of its basis limit in a vacuum, with ωB97M-V's solvation energy added: Hartree–Fock in quadruple zeta, MP2's correlation extrapolated from triple and quadruple zeta (both by PySCF), and Psi4's DLPNO-CCSD(T) less its local MP2 in triple zeta, with its normal cut-offs, but for a tight one on pairs and looser ones on triples. The bases are jun-cc-pV(n+d)Z for H, B to F and Al to Cl, cc-pwCVnZ for the d block, and aug-cc-pwCVnZ less its highest diffuse shell for the heavier p block, with core potentials from Cu on. The d block's outer cores and the heavier p block's d shells are correlated, and other cores are frozen. On 14 small reactions of ours, the local approximation was 0.014 eV (0.6% of their mean size) from canonical CCSD(T) on average, and at most 0.04 eV (3%), and bound every complex a little too weakly.", "charges_and_bond_orders": "Charges, Wiberg's bond orders (both in intrinsic atomic orbitals) and frontier levels are ωB97M-V's in SMD. Atoms are numbered by their lines in that point's own structure, and angles are in degrees.", "free_energies": "A free energy adds to each method's energy the zero-point and thermal terms of a rigid rotor and harmonic oscillator, with Grimme's free-rotor entropy for soft modes, at 1 mol/L. Each state is the lowest arrangement that was found for it, with no symmetry number or entropy of conformers, so values are for one bond. Changes of conformer and of hydrogen bonds, the moves of protons away from an intermediate's centre or within the reactants' and products' complexes, and a metal's uptake of water are all taken to be fast.", "barriers_and_rates": "The barrier is the largest rise in free energy along the path, from the separate reactants, their complex, or any intermediate that is reached before that rise's top. B3LYP-D4, with estimated thermal terms, judges which minima off the path are so reached. But where such a minimum seemed deep enough to raise the barrier, and its way in lay within about 30 kJ/mol of that top, ωB97M-V at 25 °C settles it for all methods. Every method's barrier is along the path that is lowest by ωB97M-V, which needn't be its own lowest. Rates are Eyring's, with no tunnelling or recrossing. The continuum is that of pure water at 25 °C at every temperature, which is a rough stand-in for a hot or concentrated bath, and its own entropy is counted in the energy. Bringing molecules together costs a gas's entropy here, so a barrier from the separate reactants probably grows too fast with temperature, by roughly 15 kJ/mol in 100 K, and these rates give no reliable activation energy."}, "known_errors": "These calculations missed their check against measurements, in every method. On 31 measured rates of molecules in water, ωB97M-V's barriers are 13 kJ/mol (17%) off on average, which is over a hundredfold in rate. It orders 49 of 53 clearly different pairs of molecules' rates rightly, but its differences are about as far off as the measured ones are large. Against 19 etch rates of Si, Ge and their compounds, each taken as one site's barrier, it's 27 kJ/mol (30%) off, and orders only 16 of 21 clear pairs rightly, so it doesn't predict selectivities. Its 22 activation energies are 30 kJ/mol (51%) too low on average. No molecule tested an oxidation, fluoride's attack on Si, or any bond of Si or Ge but Si–O, and nothing tested HfO₂, ZrO₂, a low-k film or any III–V compound but AlN. For Si–O bonds, ωB97M-V's barriers are 13 kJ/mol (19%) too high on average for four methylsiloxanes with H₃O⁺ and OH⁻, but 30 (30%) too low against six etch rates of silica. Water's own path also runs in such a bath, so a barrier above water's doesn't mean that this etchant slows the step. In our own tests, three new searches in place of the one, with an earlier and less thorough way of following them up, moved 102 barriers by 4 kJ/mol (6%) on average, 13 of them by over 10, and by at most 26. Converging and vibrating the structures again in a triple-zeta basis on every atom moved 21 smaller cases' barriers by 1.2 kJ/mol (1.4%) on average, and by at most 4. The forces leave out the grid's response. Adding it, on a finer grid, moved 34 structures' free energies by 0.3 kJ/mol on average (0.4% of a typical barrier), and by at most 3.", "separate_reactants": {"about": "The zero of every level is the cluster alone at 1 mol/L, and the etchant together with its waters at 1 mol/L, each in the continuum.", "cluster": {"centre": "Si2", "centre's_charge": 2.16, "centre's_neighbours": [{"atoms": "Si2–O5", "group": "O(Si), which leaves", "length_ang": 1.569, "bond_order": 0.81, "charge": -1.02, "hydrogen_bonds_accepted": 0}, {"atoms": "Si2–F1", "group": "F", "length_ang": 1.585, "bond_order": 0.66, "charge": -0.57, "hydrogen_bonds_accepted": 0, "angle_from_the_leaving_atom": 112}, {"atoms": "Si2–F3", "group": "F", "length_ang": 1.586, "bond_order": 0.66, "charge": -0.57, "hydrogen_bonds_accepted": 0, "angle_from_the_leaving_atom": 112}, {"atoms": "Si2–F4", "group": "F", "length_ang": 1.586, "bond_order": 0.66, "charge": -0.57, "hydrogen_bonds_accepted": 0, "angle_from_the_leaving_atom": 112}], "highest_filled_eV": -11.712, "lowest_empty_eV": 0.612}, "etchant_with_its_waters": {"molecules": "OH⁻ + 2 H₂O", "highest_filled_eV": -9.597}}, "mechanism": "associative: the centre takes a new group, and the bond breaks afterwards", "lowest_path_found": [{"point": "the reactants' complex", "molecules": "Si₂H₃OF₃ + OH⁻ + 2 H₂O", "free_energy_at_25_C_kJ_per_mol": {"ωB97M-V": 30.0, "PBE0-D3(BJ)": 33.4, "r²SCAN-D4": 27.0, "LC-ωPBE-D3(BJ)": 33.8, "CCSD(T)": 32.5, "ωB97M-V in C-PCM": 33.8}, "energy_without_thermal_terms_by_ωB97M-V_kJ_per_mol": -17.4, "centre": "Si2", "centre's_charge": 2.13, "centre's_neighbours": [{"atoms": "Si2–O5", "group": "O(Si), which leaves", "length_ang": 1.57, "bond_order": 0.81, "charge": -1.02, "hydrogen_bonds_accepted": 0}, {"atoms": "Si2–F1", "group": "F", "length_ang": 1.584, "bond_order": 0.66, "charge": -0.57, "hydrogen_bonds_accepted": 0, "angle_from_the_leaving_atom": 113}, {"atoms": "Si2–F3", "group": "F", "length_ang": 1.584, "bond_order": 0.66, "charge": -0.56, "hydrogen_bonds_accepted": 0, "angle_from_the_leaving_atom": 114}, {"atoms": "Si2–F4", "group": "F", "length_ang": 1.591, "bond_order": 0.65, "charge": -0.57, "hydrogen_bonds_accepted": 0, "angle_from_the_leaving_atom": 110}], "imaginary_modes_counted_as_real_per_cm": ["2i"]}, {"point": "held point 1", "what": "No lower saddle was found for this part, in which Si2–O7 forms and H14 moves from O7 to O8. In its place this is the structure relaxed with Si2–O7 held apart, from which DFT falls to the bonded side when it's let go.", "force_left_on_that_bond_eV_per_ang": 0.1, "free_energy_at_25_C_kJ_per_mol": {"ωB97M-V": 30.3, "PBE0-D3(BJ)": 33.7, "r²SCAN-D4": 28.3, "LC-ωPBE-D3(BJ)": 34.0, "CCSD(T)": 33.4, "ωB97M-V in C-PCM": 33.0}, "energy_without_thermal_terms_by_ωB97M-V_kJ_per_mol": -22.0, "centre": "Si2", "centre's_charge": 2.13, "centre's_neighbours": [{"atoms": "Si2–O5", "group": "O(Si), which leaves", "length_ang": 1.574, "bond_order": 0.81, "charge": -1.02, "hydrogen_bonds_accepted": 0}, {"atoms": "Si2–F1", "group": "F", "length_ang": 1.586, "bond_order": 0.66, "charge": -0.57, "hydrogen_bonds_accepted": 0, "angle_from_the_leaving_atom": 113}, {"atoms": "Si2–F3", "group": "F", "length_ang": 1.584, "bond_order": 0.66, "charge": -0.56, "hydrogen_bonds_accepted": 0, "angle_from_the_leaving_atom": 114}, {"atoms": "Si2–F4", "group": "F", "length_ang": 1.588, "bond_order": 0.66, "charge": -0.57, "hydrogen_bonds_accepted": 0, "angle_from_the_leaving_atom": 110}, {"atoms": "Si2–O7", "group": "OH₂", "length_ang": 3.367, "bond_order": 0, "charge": -0.87, "hydrogen_bonds_accepted": 0, "angle_from_the_leaving_atom": 73}]}, {"point": "intermediate 1", "what": "an adduct", "molecules": "Si₂H₄O₂F₃⁻ + 2 H₂O", "free_energy_at_25_C_kJ_per_mol": {"ωB97M-V": -89.8, "PBE0-D3(BJ)": -80.6, "r²SCAN-D4": -85.4, "LC-ωPBE-D3(BJ)": -86.0, "CCSD(T)": -84.4, "ωB97M-V in C-PCM": -98.5}, "energy_without_thermal_terms_by_ωB97M-V_kJ_per_mol": -161.8, "centre": "Si2", "centre's_charge": 2.0, "centre's_neighbours": [{"atoms": "Si2–O5", "group": "O(Si), which leaves", "length_ang": 1.669, "bond_order": 0.66, "charge": -1.02, "hydrogen_bonds_accepted": 1}, {"atoms": "Si2–F1", "group": "F", "length_ang": 1.721, "bond_order": 0.49, "charge": -0.65, "hydrogen_bonds_accepted": 0, "angle_from_the_leaving_atom": 91}, {"atoms": "Si2–F3", "group": "F", "length_ang": 1.643, "bond_order": 0.59, "charge": -0.6, "hydrogen_bonds_accepted": 0, "angle_from_the_leaving_atom": 118}, {"atoms": "Si2–F4", "group": "F", "length_ang": 1.688, "bond_order": 0.51, "charge": -0.65, "hydrogen_bonds_accepted": 0, "angle_from_the_leaving_atom": 91}, {"atoms": "Si2–O7", "group": "OH", "length_ang": 1.676, "bond_order": 0.69, "charge": -0.89, "hydrogen_bonds_accepted": 1, "angle_from_the_leaving_atom": 121}]}, {"point": "saddle 1", "what": "Between the two ends of its descents, Si2–O9 forms.", "unstable_mode_per_cm": "59i", "that_mode_mostly_changes": ["Si2–O9"], "free_energy_at_25_C_kJ_per_mol": {"ωB97M-V": -60.4, "PBE0-D3(BJ)": -45.8, "r²SCAN-D4": -55.7, "LC-ωPBE-D3(BJ)": -52.9, "CCSD(T)": -49.8, "ωB97M-V in C-PCM": -70.0}, "energy_without_thermal_terms_by_ωB97M-V_kJ_per_mol": -133.5, "centre": "Si2", "centre's_charge": 1.96, "centre's_neighbours": [{"atoms": "Si2–O5", "group": "O(Si), which leaves", "length_ang": 1.677, "bond_order": 0.63, "charge": -1.03, "hydrogen_bonds_accepted": 0}, {"atoms": "Si2–F1", "group": "F", "length_ang": 1.676, "bond_order": 0.55, "charge": -0.63, "hydrogen_bonds_accepted": 0, "angle_from_the_leaving_atom": 98}, {"atoms": "Si2–F3", "group": "F", "length_ang": 1.682, "bond_order": 0.52, "charge": -0.64, "hydrogen_bonds_accepted": 0, "angle_from_the_leaving_atom": 99}, {"atoms": "Si2–F4", "group": "F", "length_ang": 1.692, "bond_order": 0.52, "charge": -0.64, "hydrogen_bonds_accepted": 0, "angle_from_the_leaving_atom": 99}, {"atoms": "Si2–O7", "group": "OH", "length_ang": 1.724, "bond_order": 0.61, "charge": -0.89, "hydrogen_bonds_accepted": 1, "angle_from_the_leaving_atom": 103}, {"atoms": "Si2–O9", "group": "OH₂", "length_ang": 2.529, "bond_order": 0.14, "charge": -0.76, "hydrogen_bonds_accepted": 0, "angle_from_the_leaving_atom": 176}]}, {"point": "intermediate 2", "what": "an adduct", "molecules": "Si₂H₆O₃F₃⁻ + H₂O", "free_energy_at_25_C_kJ_per_mol": {"ωB97M-V": -60.6, "PBE0-D3(BJ)": -45.0, "r²SCAN-D4": -56.4, "LC-ωPBE-D3(BJ)": -53.6, "CCSD(T)": -48.1, "ωB97M-V in C-PCM": -68.9}, "energy_without_thermal_terms_by_ωB97M-V_kJ_per_mol": -138.1, "centre": "Si2", "centre's_charge": 1.94, "centre's_neighbours": [{"atoms": "Si2–O5", "group": "O(Si), which leaves", "length_ang": 1.706, "bond_order": 0.6, "charge": -1.04, "hydrogen_bonds_accepted": 0}, {"atoms": "Si2–F1", "group": "F", "length_ang": 1.686, "bond_order": 0.51, "charge": -0.65, "hydrogen_bonds_accepted": 0, "angle_from_the_leaving_atom": 95}, {"atoms": "Si2–F3", "group": "F", "length_ang": 1.706, "bond_order": 0.5, "charge": -0.64, "hydrogen_bonds_accepted": 0, "angle_from_the_leaving_atom": 95}, {"atoms": "Si2–F4", "group": "F", "length_ang": 1.696, "bond_order": 0.52, "charge": -0.64, "hydrogen_bonds_accepted": 0, "angle_from_the_leaving_atom": 96}, {"atoms": "Si2–O7", "group": "OH₂", "length_ang": 2.126, "bond_order": 0.28, "charge": -0.7, "hydrogen_bonds_accepted": 0, "angle_from_the_leaving_atom": 176}, {"atoms": "Si2–O8", "group": "OH", "length_ang": 1.739, "bond_order": 0.58, "charge": -0.91, "hydrogen_bonds_accepted": 1, "angle_from_the_leaving_atom": 99}]}, {"point": "saddle 2", "what": "Between the two ends of its descents, Si2–O5 breaks, H14 moves from O8 to O5 and H17 moves from O9 to O8.", "unstable_mode_per_cm": "786i", "that_mode_mostly_changes": ["O5–H14", "O8–H14", "O9–H17"], "free_energy_at_25_C_kJ_per_mol": {"ωB97M-V": -17.7, "PBE0-D3(BJ)": -11.5, "r²SCAN-D4": -25.6, "LC-ωPBE-D3(BJ)": -18.8, "CCSD(T)": 1.0, "ωB97M-V in C-PCM": -24.8}, "energy_without_thermal_terms_by_ωB97M-V_kJ_per_mol": -87.8, "centre": "Si2", "centre's_charge": 1.93, "centre's_neighbours": [{"atoms": "Si2–O5", "group": "O(Si), which leaves", "length_ang": 1.865, "bond_order": 0.43, "charge": -0.94, "hydrogen_bonds_accepted": 1}, {"atoms": "Si2–F1", "group": "F", "length_ang": 1.719, "bond_order": 0.49, "charge": -0.66, "hydrogen_bonds_accepted": 0, "angle_from_the_leaving_atom": 89}, {"atoms": "Si2–F3", "group": "F", "length_ang": 1.697, "bond_order": 0.49, "charge": -0.66, "hydrogen_bonds_accepted": 0, "angle_from_the_leaving_atom": 89}, {"atoms": "Si2–F4", "group": "F", "length_ang": 1.71, "bond_order": 0.51, "charge": -0.66, "hydrogen_bonds_accepted": 0, "angle_from_the_leaving_atom": 177}, {"atoms": "Si2–O7", "group": "OH", "length_ang": 1.741, "bond_order": 0.59, "charge": -0.93, "hydrogen_bonds_accepted": 0, "angle_from_the_leaving_atom": 89}, {"atoms": "Si2–O9", "group": "OH", "length_ang": 1.817, "bond_order": 0.5, "charge": -0.84, "hydrogen_bonds_accepted": 1, "angle_from_the_leaving_atom": 88}], "other_changing_bonds": [{"atoms": "O5–H14", "length_ang": 1.281, "bond_order": 0.35}, {"atoms": "O8–H14", "length_ang": 1.146, "bond_order": 0.48}, {"atoms": "O8–H17", "length_ang": 1.098, "bond_order": 0.54}, {"atoms": "O9–H17", "length_ang": 1.366, "bond_order": 0.29}]}, {"point": "the products' complex", "molecules": "SiH₂O₂F₃⁻ + SiH₄O + H₂O", "free_energy_at_25_C_kJ_per_mol": {"ωB97M-V": -87.6, "PBE0-D3(BJ)": -79.4, "r²SCAN-D4": -83.2, "LC-ωPBE-D3(BJ)": -84.3, "CCSD(T)": -81.9, "ωB97M-V in C-PCM": -94.2}, "energy_without_thermal_terms_by_ωB97M-V_kJ_per_mol": -153.9, "centre": "Si2", "centre's_charge": 2.01, "centre's_neighbours": [{"atoms": "Si2–O5", "group": "OH(Si), which leaves", "length_ang": 3.854, "bond_order": 0, "charge": -0.94, "hydrogen_bonds_accepted": 0}, {"atoms": "Si2–F1", "group": "F", "length_ang": 1.714, "bond_order": 0.5, "charge": -0.66, "hydrogen_bonds_accepted": 0}, {"atoms": "Si2–F3", "group": "F", "length_ang": 1.642, "bond_order": 0.59, "charge": -0.61, "hydrogen_bonds_accepted": 0}, {"atoms": "Si2–F4", "group": "F", "length_ang": 1.69, "bond_order": 0.5, "charge": -0.64, "hydrogen_bonds_accepted": 0}, {"atoms": "Si2–O8", "group": "OH", "length_ang": 1.676, "bond_order": 0.68, "charge": -0.88, "hydrogen_bonds_accepted": 1}, {"atoms": "Si2–O9", "group": "OH", "length_ang": 1.674, "bond_order": 0.69, "charge": -0.89, "hydrogen_bonds_accepted": 1}]}], "barrier": {"at_25_C_kJ_per_mol": {"ωB97M-V": 72.1, "PBE0-D3(BJ)": 69.2, "r²SCAN-D4": 59.8, "LC-ωPBE-D3(BJ)": 67.2, "CCSD(T)": 85.4, "ωB97M-V in C-PCM": 73.7}, "range_over_the_methods_kJ_per_mol": 25.6, "that_range_as_percent_of_ωB97M-V's_barrier": 36, "by_ωB97M-V_it_runs": "from intermediate 1 to saddle 2", "its_parts_by_ωB97M-V_kJ_per_mol": {"energy_in_a_vacuum": 116.7, "the_continuum": -42.6, "zero_point_energy": -11.0, "thermal_enthalpy": -6.6, "minus_T_times_entropy": 15.7}, "the_same_rise_by_the_structures'_B3LYP-D4_kJ_per_mol": 72.7}, "rates": [{"celsius": 25, "barrier_by_ωB97M-V_kJ_per_mol": 72.1, "log10_of_the_rate_per_second_with_1_mol_per_L_of_etchant": {"ωB97M-V": 0.2, "PBE0-D3(BJ)": 0.7, "r²SCAN-D4": 2.3, "LC-ωPBE-D3(BJ)": 1.0, "CCSD(T)": -2.2, "ωB97M-V in C-PCM": -0.1}}, {"celsius": 80, "barrier_by_ωB97M-V_kJ_per_mol": 74.5, "log10_of_the_rate_per_second_with_1_mol_per_L_of_etchant": {"ωB97M-V": 1.8, "PBE0-D3(BJ)": 2.3, "r²SCAN-D4": 3.7, "LC-ωPBE-D3(BJ)": 2.6, "CCSD(T)": -0.1, "ωB97M-V in C-PCM": 1.6}}], "another_path": {"mechanism": "associative: the centre takes a new group, and the bond breaks afterwards", "points": ["the reactants' complex", "held point 1", "intermediate 1", {"point": "saddle 3", "what": "Between the two ends of its descents, Si2–O5 breaks.", "unstable_mode_per_cm": "65i", "that_mode_mostly_changes": ["Si2–O5"], "free_energy_at_25_C_kJ_per_mol": {"ωB97M-V": -9.6, "PBE0-D3(BJ)": -10.7, "r²SCAN-D4": -19.7, "LC-ωPBE-D3(BJ)": -4.9, "CCSD(T)": -5.5, "ωB97M-V in C-PCM": -18.8}, "energy_without_thermal_terms_by_ωB97M-V_kJ_per_mol": -69.5, "centre": "Si2", "centre's_charge": 2.1, "centre's_neighbours": [{"atoms": "Si2–O5", "group": "O(Si), which leaves", "length_ang": 2.994, "bond_order": 0.06, "charge": -1.05, "hydrogen_bonds_accepted": 2}, {"atoms": "Si2–F1", "group": "F", "length_ang": 1.602, "bond_order": 0.63, "charge": -0.59, "hydrogen_bonds_accepted": 0, "angle_from_the_leaving_atom": 174}, {"atoms": "Si2–F3", "group": "F", "length_ang": 1.59, "bond_order": 0.65, "charge": -0.57, "hydrogen_bonds_accepted": 0, "angle_from_the_leaving_atom": 73}, {"atoms": "Si2–F4", "group": "F", "length_ang": 1.592, "bond_order": 0.64, "charge": -0.57, "hydrogen_bonds_accepted": 0, "angle_from_the_leaving_atom": 74}, {"atoms": "Si2–O7", "group": "OH", "length_ang": 1.583, "bond_order": 0.88, "charge": -0.94, "hydrogen_bonds_accepted": 0, "angle_from_the_leaving_atom": 80}]}, "the products' complex"], "barrier_at_25_C_kJ_per_mol": {"ωB97M-V": 80.2, "PBE0-D3(BJ)": 69.9, "r²SCAN-D4": 65.7, "LC-ωPBE-D3(BJ)": 81.1, "CCSD(T)": 78.9, "ωB97M-V in C-PCM": 79.7}}, "net_reaction": {"about": "That bond's reaction with the neutral reagent, between separate molecules in the continuum with no explicit water, each at 1 mol/L but for water, which is pure. Against eight measured equilibria, ωB97M-V's net reactions are 28 kJ/mol (109%) too favourable for the four in which HF replaces a borate's OH, and 6 (47%) off on average for the rest.", "smiles": "F[Si](F)(F)O[SiH3] + O >> O[SiH3] + O[Si](F)(F)F", "free_energy_at_25_C_kJ_per_mol": {"ωB97M-V": 1.5, "PBE0-D3(BJ)": 1.7, "r²SCAN-D4": 0.1, "LC-ωPBE-D3(BJ)": 3.7, "CCSD(T)": 4.0, "ωB97M-V in C-PCM": 2.2}, "energy_without_thermal_terms_by_ωB97M-V_kJ_per_mol": 16.2}, "other_saddles_or_held_points": {"about": "These are the structures' own B3LYP-D4 energies, with no thermal terms, above the reactants' complex. None is on the paths above.", "list": [{"between": ["the products' complex", "an adduct"], "is_a_saddle": true, "energy_kJ_per_mol": -82.7, "changing_bonds_ang": ["Si–O 2.23"]}, {"between": ["an adduct", "a side reaction's product"], "is_a_saddle": true, "energy_kJ_per_mol": -13.0, "changing_bonds_ang": ["Si–O 2.87", "O–Si 1.84"]}]}, "starts_in_the_search": 9433, "series": ["Si–OSiH₃, with OH or F on the centre, in which what changes is the number of F groups on the centre", "Si–OSiH₃, with F or OSiH₃ on the centre, in which what changes is the number of OSiH₃ groups on the centre", "SiF₃ bound to another Si through O, in which what changes is the group that leaves", "Si–OSiH₃, with F or CH₃ on the centre, in which what changes is the number of CH₃ groups on the centre", "SiF₃ bound to SiH₃ through a bridge, in which what changes is the bridge", "SiF₃–OSiH₃ with each etchant"], "structures_ang": {"the separate cluster": ["F -0.840 -1.371 2.127", "Si -1.008 -0.107 1.184", "F -0.867 1.173 2.108", "F -2.503 -0.129 0.655", "O 0.038 -0.112 0.014", "Si 1.081 0.096 -1.262", "H 1.416 1.532 -1.351", "H 0.395 -0.367 -2.486", "H 2.287 -0.714 -0.989"], "the reactants' complex": ["F -2.138 -0.932 -1.009", "Si -1.878 0.126 0.141", "F -1.290 -0.642 1.396", "F -3.323 0.616 0.592", "O -1.012 1.349 -0.325", "Si 0.111 2.515 -0.685", "O 0.997 -1.334 -0.661", "O 1.845 0.173 1.250", "O -0.105 -3.419 0.388", "H 0.588 3.118 0.576", "H -0.578 3.530 -1.513", "H 1.221 1.902 -1.441", "H 1.766 -1.639 -1.163", "H 1.528 -0.420 0.470", "H 2.552 0.719 0.880", "H 0.337 -2.586 -0.027", "H -0.621 -3.078 1.132"], "held point 1": ["F -2.643 0.233 -1.567", "Si -1.254 -0.531 -1.621", "F -1.299 -1.665 -0.517", "F -1.227 -1.293 -3.014", "O -0.010 0.427 -1.506", "Si 0.848 1.738 -0.942", "O -1.329 0.839 1.453", "O 0.597 -0.696 2.220", "O 1.856 -1.987 0.375", "H -0.085 2.857 -0.697", "H 1.573 1.359 0.284", "H 1.801 2.091 -2.017", "H -1.112 1.721 1.786", "H -0.566 0.233 1.782", "H 0.316 -1.280 2.937", "H 1.202 -2.544 -0.069", "H 1.332 -1.500 1.114"], "intermediate 1": ["F -1.215 -1.342 -1.579", "Si -0.441 -1.395 -0.042", "F -0.388 -3.031 -0.175", "F 0.278 -1.507 1.481", "O 0.857 -0.523 -0.626", "Si 1.257 0.022 -2.136", "O -1.751 -0.623 0.664", "O -1.076 1.457 2.367", "O 1.563 1.471 1.369", "H 0.279 1.020 -2.632", "H 1.361 -1.098 -3.101", "H 2.582 0.674 -2.004", "H -2.450 -0.383 0.037", "H -1.389 0.731 1.777", "H -1.587 2.235 2.096", "H 1.451 0.738 0.734", "H 0.669 1.555 1.770"], "saddle 1": ["F 0.287 1.880 1.625", "Si -0.112 0.770 0.435", "F 0.393 -0.455 1.471", "F -0.098 2.045 -0.677", "O -1.763 0.697 0.720", "Si -2.989 -0.213 0.138", "O 0.097 -0.346 -0.862", "O 2.488 -1.597 -0.912", "O 2.391 1.000 0.155", "H -4.232 0.189 0.842", "H -3.184 -0.003 -1.321", "H -2.759 -1.663 0.374", "H -0.009 0.072 -1.728", "H 2.508 -2.315 -0.262", "H 1.547 -1.279 -0.917", "H 2.760 1.117 1.043", "H 2.674 0.102 -0.122"], "intermediate 2": ["F -0.083 -1.128 -1.464", "Si -0.295 0.152 -0.386", "F -0.727 1.274 0.824", "F -1.594 0.708 -1.323", "O 0.879 1.155 -1.112", "Si 1.421 2.651 -0.766", "O -1.856 -1.035 0.437", "O 0.722 -0.692 0.744", "O -0.292 -3.110 1.284", "H 2.019 2.734 0.595", "H 2.478 2.999 -1.751", "H 0.351 3.681 -0.858", "H -2.553 -1.200 -0.218", "H -1.514 -1.922 0.711", "H 0.820 -0.207 1.575", "H -0.048 -3.750 0.598", "H 0.273 -2.310 1.108"], "saddle 2": ["F -0.324 0.982 1.831", "Si 0.061 1.221 0.173", "F 0.507 1.388 -1.456", "F 0.375 2.873 0.481", "O -0.204 -0.600 -0.130", "Si -1.648 -1.274 -0.567", "O -1.608 1.496 -0.238", "O 1.990 -1.526 0.054", "O 1.796 0.834 0.550", "H -2.129 -0.824 -1.895", "H -1.378 -2.736 -0.662", "H -2.707 -1.079 0.450", "H -2.149 1.648 0.548", "H 0.884 -1.277 -0.106", "H 2.401 -1.691 -0.811", "H 2.001 1.030 1.476", "H 2.132 -0.466 0.301"], "the products' complex": ["F 0.394 3.270 -0.590", "Si 0.260 1.587 -0.887", "F -0.037 1.908 -2.470", "F 0.110 -0.068 -1.193", "O -2.007 -0.861 1.042", "Si -1.504 -2.266 0.341", "O 2.576 -0.941 0.993", "O -1.042 1.475 0.162", "O 1.846 1.338 -0.413", "H -1.817 -2.326 -1.108", "H -0.049 -2.505 0.530", "H -2.248 -3.345 1.036", "H 2.306 -0.144 0.481", "H -1.288 2.298 0.611", "H 1.840 -1.561 0.878", "H -1.644 0.001 0.705", "H 2.305 2.138 -0.118"], "saddle 3": ["F -0.102 1.574 3.473", "Si -0.042 0.889 2.026", "F -1.525 1.081 1.484", "F 0.922 1.850 1.200", "O -0.058 -0.127 -0.790", "Si 0.416 1.006 -1.827", "O 0.459 -0.595 2.254", "O 1.180 -2.027 0.275", "O -2.513 -1.059 -0.669", "H 0.155 0.636 -3.256", "H 1.883 1.295 -1.749", "H -0.280 2.315 -1.620", "H 0.786 -1.214 1.502", "H 0.742 -1.280 -0.295", "H 2.134 -1.960 0.119", "H -1.578 -0.690 -0.734", "H -2.577 -1.697 -1.393"]}, "run_times": ["search by a learned potential (OrbMol-v2) plus a model of solvation, 2 runs (8 to 17 atoms): 162 to 741 s each on 16 vCPUs (AMD EPYC, Intel Xeon).", "convergence of saddles, with the descents to their ends, by B3LYP-D4 in C-PCM water, in PySCF, 10 runs (17 atoms): 68 to 562 s each on 8 vCPUs (AMD EPYC, Intel Xeon).", "relaxation of the lowest candidates by B3LYP-D4 in C-PCM water, in PySCF, 5 runs (17 atoms): 25 to 260 s each on 8 vCPUs (AMD EPYC, Intel Xeon).", "vibrations by B3LYP-D4 in C-PCM water, in PySCF, 8 runs (17 atoms): 198 to 287 s each on 16 vCPUs (AMD EPYC, Intel Xeon).", "def2-TZVPD single points in PySCF, in four functionals in SMD water, and in ωB97M-V also in C-PCM and a vacuum, 14 runs (3 to 17 atoms): 18 to 622 s each on 4 vCPUs (AMD EPYC, Intel Xeon).", "search by a learned potential (OrbMol-v2) plus a model of solvation, 4 runs (3 to 9 atoms): 10 to 175 s each on 4 vCPUs (AMD EPYC).", "relaxation of the lowest candidates by B3LYP-D4 in C-PCM water, in PySCF, 5 runs (3 to 9 atoms): 16 to 142 s each on 4 vCPUs (AMD EPYC).", "vibrations by B3LYP-D4 in C-PCM water, in PySCF, 5 runs (3 to 9 atoms): 7 to 130 s each on 4 vCPUs (AMD EPYC)."]}